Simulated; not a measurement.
{"formula": "LaSi2", "space_group": "I4_1/amd", "property": "relaxed structure and ground state", "method": {"name": "r²SCAN0", "program": "dft", "in_general": "The crystal is relaxed with density functional theory in a plane-wave PAW code, using r²SCAN0, a hybrid of r²SCAN with a quarter of exact exchange, with spin. DFT starts from a learned potential's guess (PET-MAD or PET-OMat) where that lies near the starting structure, and from the starting structure too where the guess goes far. A few collinear magnetic orders are tried wherever a moment survives, and the relaxation keeps the starting symmetry unless such an order lowers it. All this is at 0 K, for perfectly ordered crystals, without zero-point energy, spin–orbit coupling, a Hubbard U or long-range dispersion forces. Here r²SCAN relaxes each crystal first and searches its magnetic orders. r²SCAN0 then relaxes it again on a coarser k-mesh, and its energy is corrected to the usual mesh by the change that r²SCAN shows between the two. In HSE06, where we tested it, that leaves an error of about 2 meV per atom in an insulator, and up to 20 in a metal. Where both functionals give a crystal no moments and a gap of over 0.15 eV, and r²SCAN shows that the coarser mesh displaces its structure, that is corrected in the same way."}, "notes": ["r²SCAN0 began from r²SCAN's result, and ran on a coarser k-mesh. Its energy is corrected to the usual mesh by the change that r²SCAN shows between the two, which in a metal leaves it uncertain by 5 to 20 meV per atom."], "structure": {"origin_choice": 2, "cell": {"a": 4.41, "c": 13.451}, "sites": [["La", "4a", 0, 0.75, 0.125], ["Si", "8e", 0, 0.25, 0.2885]], "relaxed_in": "r²SCAN0", "starting_structure": "a calculated one from the Materials Project", "before_relaxation": {"space_group": "I4_1/amd", "origin_choice": 2, "cell": {"a": 4.388, "c": 13.61}, "sites": [["La", "4a", 0, 0.75, 0.125], ["Si", "8e", 0, 0.25, 0.2892]]}}, "values": {"volume_Å3_per_atom": 21.8, "density_g_per_cm3": 4.95, "formation_energy_eV_per_atom": -0.734, "band_gap_eV": 0.0, "magnetic_order": "none"}, "notes_on_the_results": {"notes": ["Relaxed LaSi₂: space group I4_1/amd, 6 atoms in the primitive cell, 21.80 Å³ per atom, 4.95 g/cm³", "Neighbours: La has 12 Si (4 at 3.11 and 8 at 3.33 Å) and 4 La at 4.02 Å. Si has 3 Si (1 at 2.33 and 2 at 2.44 Å) and 6 La (2 at 3.11 and 4 at 3.33 Å).", "Formation energy: −0.734 eV per atom, from double hcp La (space group P6_3/mmc) and Si (space group Fd-3m).", "Magnetism: no moments. No lower state with moments came from a search in r²SCAN.", "r²SCAN had relaxed the crystal to 21.86 Å³ per atom.", "Band gap (r²SCAN0): none, so it is a metal."]}, "run_times": {"this_calculation": ["r²SCAN single point, 7 runs (6 atoms): from 5 s (64 k-points, spin-polarised) to 13 s (243 k-points, spin-polarised, light settings) on 4 vCPUs, summing to 55 s.", "r²SCAN relaxation (6 atoms, 288 k-points, 8 steps): 21 s on 4 vCPUs (Intel Xeon).", "r²SCAN relaxation (6 atoms, 800 k-points, 5 steps): 9 s on 16 vCPUs (AMD EPYC).", "r²SCAN0 relaxation (6 atoms, 147 k-points, 5 steps): 3.8 min on 16 vCPUs (Intel Xeon).", "Together these used 69 vCPU-minutes."]}}